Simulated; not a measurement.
{"material": "amorphous Ta₀.₈Si₀.₂O₂.₄ on GaN", "family": "amorphous insulators on GaN and silicon carbide", "design": {"channel": "GaN", "host": "Ta", "guest": "Si", "share": 0.2, "nitrogen": 0}, "what": "one periodic stack of amorphous Ta₀.₈Si₀.₂O₂.₄ and GaN(0001), with two interfaces", "formula": "Ga120Ta24H18N120O81Si6", "method": "Quenched from the melt with the learned potential PET-MAD, and partly relaxed in r²SCAN with the channel's inner planes held. The barriers use this stack's line-up, HSE06 edges for the channel, and dielectric-dependent PBE0 edges for the vibrating glass. The channel is two mirrored halves, whose backs are capped with hydrogen and face each other across a gap.", "check_against_measurements": {"summary": "Barriers for holes were compared with 18 photoemission values from three groups, mostly of simple oxides on GaN. A change of insulator within one group's values was 0.63 eV off, against 1.03 eV for predicting no change, but among the metal oxides alone it was hardly better than predicting no change. Barriers for electrons failed the same check (1.6 eV off, no better than no change), and oxynitrides, the interface's own dipole and the other properties are unchecked.", "properties": {"barrier for holes": {"bar": "missed, with an error in a change of 0.63 eV, where 0.5 was allowed and predicting no change gives 1.03", "least_change_taken_as_resolved": "0.65 eV"}}, "failed": {"barrier for electrons": "an error in a change of 1.63 eV, against a bar of 0.50 and 1.60 for predicting no change"}}, "known_limit": "Against 12 measured cases on GaN and SiC, ten of this method's conduction edges were within about 0.8 eV, as often high as low. MgO's was about 3 eV too low, and that of an oxide of Al and Ti 1.5 eV too high. So a change in the barrier for electrons between insulators was no better than predicting none.", "caveats": ["By our own rule, a cell is partly crystallised if its cations' strongest Bragg peak is over half a perfect crystal's. Glassy ones have 0.15 to 0.4 of it, and some lie between.", "The hybrid's gaps of these glasses can miss those of real films by about 2 eV either way. Silica's is 9.9 eV against a measured 8.9 (Afanas'ev and Stesmans, 2000), and MgO's barriers on GaN are 2.3 eV for holes and 0.1 for electrons, against a measured 1.2 and 2.8 (Supardan and colleagues, 2019)."], "against_photoemission": "This very pair wasn't compared. In the check's Ta₂O₅ on GaN, the insulator's conduction edge over the channel's valence edge is 0.78 eV above one group's measured value, and the barrier for holes is 0.44 eV above one group's measured value. This design may miss by another amount.", "quench_ps": 13.8, "partly_crystallised": false, "strongest_bragg_peak_of_the_cations": 0.282, "barriers_ev": {"electrons": 1.112, "holes": 1.787}, "r2scan_gap_at_one_k_point_ev": 2.282, "largest_force_left_ev_angstrom": 0.115, "structure_from_learned_potential": {"lattice_angstrom": [[9.567, 5.524, 0.0], [-9.567, 5.524, 0.0], [0.0, 0.0, 45.585]], "sites_fractional": [["Ga", 0.0023, 0.5039, 0.6148], ["Ga", 0.155, 0.8326, 0.6162], ["Ga", 0.9981, 0.0018, 0.6148], ["Ga", 0.1672, 0.3352, 0.616], ["Ga", 0.334, 0.6713, 0.6149], ["Ga", 0.3316, 0.1756, 0.6162], ["Ga", 0.5016, 0.5039, 0.6162], ["Ga", 0.6608, 0.833, 0.6145], ["Ga", 0.4908, 0.0021, 0.617], ["Ga", 0.6675, 0.3408, 0.6152], ["Ga", 0.8323, 0.6725, 0.6123], ["Ga", 0.829, 0.1679, 0.6147], ["N", 0.168, 0.6728, 0.6015], ["N", 0.3246, 0.0035, 0.603], ["N", 0.1642, 0.1709, 0.6013], ["N", 0.3338, 0.5028, 0.6019], ["N", 0.4956, 0.8396, 0.6013], ["N", 0.5005, 0.3378, 0.6012], ["N", 0.6618, 0.6685, 0.6], ["N", 0.8292, 0.0008, 0.602], ["N", 0.6605, 0.1687, 0.6026], ["N", 0.8368, 0.5044, 0.6011], ["N", 0.9961, 0.8372, 0.5993], ["N", 0.9988, 0.3331, 0.6017], ["Ga", 0.1671, 0.668, 0.5587], ["Ga", 0.3318, 0.0005, 0.5595], ["Ga", 0.1667, 0.1675, 0.5586], ["Ga", 0.3338, 0.5002, 0.5589], ["Ga", 0.4991, 0.8343, 0.5586], ["Ga", 0.5, 0.334, 0.5587], ["Ga", 0.6653, 0.6665, 0.558], ["Ga", 0.833, 0.9997, 0.5588], ["Ga", 0.6651, 0.1666, 0.5591], ["Ga", 0.834, 0.5003, 0.5583], ["Ga", 0.0001, 0.8341, 0.5577], ["Ga", 0.0004, 0.3332, 0.5587], ["N", 0.0, 0.5, 0.5445], ["N", 0.1667, 0.8333, 0.5445], ["N", 0.0, 0.0, 0.5445], ["N", 0.1667, 0.3333, 0.5445], ["N", 0.3333, 0.6667, 0.5445], ["N", 0.3333, 0.1667, 0.5445], ["N", 0.5, 0.5, 0.5445], ["N", 0.6667, 0.8333, 0.5445], ["N", 0.5, 0.0, 0.5445], ["N", 0.6667, 0.3333, 0.5445], ["N", 0.8333, 0.6667, 0.5445], ["N", 0.8333, 0.1667, 0.5445], ["Ga", 0.0, 0.5, 0.5016], ["Ga", 0.1667, 0.8333, 0.5016], ["Ga", 0.0, 0.0, 0.5016], ["Ga", 0.1667, 0.3333, 0.5016], ["Ga", 0.3333, 0.6667, 0.5016], ["Ga", 0.3333, 0.1667, 0.5016], ["Ga", 0.5, 0.5, 0.5016], ["Ga", 0.6667, 0.8333, 0.5016], ["Ga", 0.5, 0.0, 0.5016], ["Ga", 0.6667, 0.3333, 0.5016], ["Ga", 0.8333, 0.6667, 0.5016], ["Ga", 0.8333, 0.1667, 0.5016], ["N", 0.1667, 0.6667, 0.4875], ["N", 0.3333, 1.0, 0.4875], ["N", 0.1667, 0.1667, 0.4875], ["N", 0.3333, 0.5, 0.4875], ["N", 0.5, 0.8333, 0.4875], ["N", 0.5, 0.3333, 0.4875], ["N", 0.6667, 0.6667, 0.4875], ["N", 0.8333, 1.0, 0.4875], ["N", 0.6667, 0.1667, 0.4875], ["N", 0.8333, 0.5, 0.4875], ["N", 0.0, 0.8333, 0.4875], ["N", 1.0, 0.3333, 0.4875], ["Ga", 0.1667, 0.6667, 0.4446], ["Ga", 0.3333, 1.0, 0.4446], ["Ga", 0.1667, 0.1667, 0.4446], ["Ga", 0.3333, 0.5, 0.4446], ["Ga", 0.5, 0.8333, 0.4446], ["Ga", 0.5, 0.3333, 0.4446], ["Ga", 0.6667, 0.6667, 0.4446], ["Ga", 0.8333, 1.0, 0.4446], ["Ga", 0.6667, 0.1667, 0.4446], ["Ga", 0.8333, 0.5, 0.4446], ["Ga", 0.0, 0.8333, 0.4446], ["Ga", 1.0, 0.3333, 0.4446], ["N", 0.0, 0.5, 0.4305], ["N", 0.1667, 0.8333, 0.4305], ["N", 0.0, 0.0, 0.4305], ["N", 0.1667, 0.3333, 0.4305], ["N", 0.3333, 0.6667, 0.4305], ["N", 0.3333, 0.1667, 0.4305], ["N", 0.5, 0.5, 0.4305], ["N", 0.6667, 0.8333, 0.4305], ["N", 0.5, 0.0, 0.4305], ["N", 0.6667, 0.3333, 0.4305], ["N", 0.8333, 0.6667, 0.4305], ["N", 0.8333, 0.1667, 0.4305], ["Ga", 0.0, 0.5, 0.3876], ["Ga", 0.1667, 0.8333, 0.3876], ["Ga", 0.0, 0.0, 0.3876], ["Ga", 0.1667, 0.3333, 0.3876], ["Ga", 0.3333, 0.6667, 0.3876], ["Ga", 0.3333, 0.1667, 0.3876], ["Ga", 0.5, 0.5, 0.3876], ["Ga", 0.6667, 0.8333, 0.3876], ["Ga", 0.5, 0.0, 0.3876], ["Ga", 0.6667, 0.3333, 0.3876], ["Ga", 0.8333, 0.6667, 0.3876], ["Ga", 0.8333, 0.1667, 0.3876], ["N", 0.1667, 0.6667, 0.3736], ["N", 0.3333, 1.0, 0.3736], ["N", 0.1667, 0.1667, 0.3736], ["N", 0.3333, 0.5, 0.3736], ["N", 0.5, 0.8333, 0.3736], ["N", 0.5, 0.3333, 0.3736], ["N", 0.6667, 0.6667, 0.3736], ["N", 0.8333, 1.0, 0.3736], ["N", 0.6667, 0.1667, 0.3736], ["N", 0.8333, 0.5, 0.3736], ["N", 0.0, 0.8333, 0.3736], ["N", 1.0, 0.3333, 0.3736], ["H", 0.3333, 1.0, 0.3512], ["H", 0.1667, 0.1667, 0.3512], ["H", 0.3333, 0.5, 0.3512], ["H", 0.5, 0.8333, 0.3512], ["H", 0.6667, 0.6667, 0.3512], ["H", 0.6667, 0.1667, 0.3512], ["H", 0.8333, 0.5, 0.3512], ["H", 0.0, 0.8333, 0.3512], ["H", 1.0, 0.3333, 0.3512], ["Ga", 0.0053, 0.5059, 0.9968], ["Ga", 0.1673, 0.8359, 0.0018], ["Ga", 0.0017, 0.9998, 0.001], ["Ga", 0.1677, 0.3316, 0.0005], ["Ga", 0.3414, 0.6659, 0.9979], ["Ga", 0.336, 0.1662, 0.0004], ["Ga", 0.5015, 0.496, 0.0003], ["Ga", 0.667, 0.8375, 0.0001], ["Ga", 0.4981, 0.9953, 0.0022], ["Ga", 0.6648, 0.3294, 0.9994], ["Ga", 0.83, 0.6658, 0.9994], ["Ga", 0.8363, 0.1649, 0.999], ["N", 0.1728, 0.668, 0.0125], ["N", 0.333, 0.0003, 0.0152], ["N", 0.1695, 0.1658, 0.0151], ["N", 0.3351, 0.4983, 0.0137], ["N", 0.4989, 0.8313, 0.0152], ["N", 0.501, 0.3296, 0.0151], ["N", 0.6654, 0.6687, 0.014], ["N", 0.8355, 0.0004, 0.0142], ["N", 0.6692, 0.1638, 0.0136], ["N", 0.8345, 0.4982, 0.0121], ["N", 0.9965, 0.8299, 0.0145], ["N", 0.0008, 0.3372, 0.0123], ["Ga", 0.168, 0.6662, 0.056], ["Ga", 0.3332, 0.0006, 0.0575], ["Ga", 0.1675, 0.1667, 0.0572], ["Ga", 0.3339, 0.5001, 0.0565], ["Ga", 0.4995, 0.8323, 0.0572], ["Ga", 0.5, 0.3326, 0.0572], ["Ga", 0.6666, 0.6672, 0.0566], ["Ga", 0.8334, 0.0, 0.0568], ["Ga", 0.6675, 0.1666, 0.0566], ["Ga", 0.8339, 0.4997, 0.0558], ["Ga", 0.999, 0.8328, 0.057], ["Ga", 0.0001, 0.3343, 0.0559], ["N", 0.0, 0.5, 0.071], ["N", 0.1667, 0.8333, 0.071], ["N", 0.0, 0.0, 0.071], ["N", 0.1667, 0.3333, 0.071], ["N", 0.3333, 0.6667, 0.071], ["N", 0.3333, 0.1667, 0.071], ["N", 0.5, 0.5, 0.071], ["N", 0.6667, 0.8333, 0.071], ["N", 0.5, 0.0, 0.071], ["N", 0.6667, 0.3333, 0.071], ["N", 0.8333, 0.6667, 0.071], ["N", 0.8333, 0.1667, 0.071], ["Ga", 0.0, 0.5, 0.1139], ["Ga", 0.1667, 0.8333, 0.1139], ["Ga", 0.0, 0.0, 0.1139], ["Ga", 0.1667, 0.3333, 0.1139], ["Ga", 0.3333, 0.6667, 0.1139], ["Ga", 0.3333, 0.1667, 0.1139], ["Ga", 0.5, 0.5, 0.1139], ["Ga", 0.6667, 0.8333, 0.1139], ["Ga", 0.5, 0.0, 0.1139], ["Ga", 0.6667, 0.3333, 0.1139], ["Ga", 0.8333, 0.6667, 0.1139], ["Ga", 0.8333, 0.1667, 0.1139], ["N", 0.1667, 0.6667, 0.128], ["N", 0.3333, 1.0, 0.128], ["N", 0.1667, 0.1667, 0.128], ["N", 0.3333, 0.5, 0.128], ["N", 0.5, 0.8333, 0.128], ["N", 0.5, 0.3333, 0.128], ["N", 0.6667, 0.6667, 0.128], ["N", 0.8333, 1.0, 0.128], ["N", 0.6667, 0.1667, 0.128], ["N", 0.8333, 0.5, 0.128], ["N", 0.0, 0.8333, 0.128], ["N", 1.0, 0.3333, 0.128], ["Ga", 0.1667, 0.6667, 0.1709], ["Ga", 0.3333, 1.0, 0.1709], ["Ga", 0.1667, 0.1667, 0.1709], ["Ga", 0.3333, 0.5, 0.1709], ["Ga", 0.5, 0.8333, 0.1709], ["Ga", 0.5, 0.3333, 0.1709], ["Ga", 0.6667, 0.6667, 0.1709], ["Ga", 0.8333, 1.0, 0.1709], ["Ga", 0.6667, 0.1667, 0.1709], ["Ga", 0.8333, 0.5, 0.1709], ["Ga", 0.0, 0.8333, 0.1709], ["Ga", 1.0, 0.3333, 0.1709], ["N", 0.0, 0.5, 0.185], ["N", 0.1667, 0.8333, 0.185], ["N", 0.0, 0.0, 0.185], ["N", 0.1667, 0.3333, 0.185], ["N", 0.3333, 0.6667, 0.185], ["N", 0.3333, 0.1667, 0.185], ["N", 0.5, 0.5, 0.185], ["N", 0.6667, 0.8333, 0.185], ["N", 0.5, 0.0, 0.185], ["N", 0.6667, 0.3333, 0.185], ["N", 0.8333, 0.6667, 0.185], ["N", 0.8333, 0.1667, 0.185], ["Ga", 0.0, 0.5, 0.2279], ["Ga", 0.1667, 0.8333, 0.2279], ["Ga", 0.0, 0.0, 0.2279], ["Ga", 0.1667, 0.3333, 0.2279], ["Ga", 0.3333, 0.6667, 0.2279], ["Ga", 0.3333, 0.1667, 0.2279], ["Ga", 0.5, 0.5, 0.2279], ["Ga", 0.6667, 0.8333, 0.2279], ["Ga", 0.5, 0.0, 0.2279], ["Ga", 0.6667, 0.3333, 0.2279], ["Ga", 0.8333, 0.6667, 0.2279], ["Ga", 0.8333, 0.1667, 0.2279], ["N", 0.1667, 0.6667, 0.2419], ["N", 0.3333, 1.0, 0.2419], ["N", 0.1667, 0.1667, 0.2419], ["N", 0.3333, 0.5, 0.2419], ["N", 0.5, 0.8333, 0.2419], ["N", 0.5, 0.3333, 0.2419], ["N", 0.6667, 0.6667, 0.2419], ["N", 0.8333, 1.0, 0.2419], ["N", 0.6667, 0.1667, 0.2419], ["N", 0.8333, 0.5, 0.2419], ["N", 0.0, 0.8333, 0.2419], ["N", 1.0, 0.3333, 0.2419], ["H", 0.3333, 1.0, 0.2643], ["H", 0.1667, 0.1667, 0.2643], ["H", 0.3333, 0.5, 0.2643], ["H", 0.5, 0.8333, 0.2643], ["H", 0.6667, 0.6667, 0.2643], ["H", 0.6667, 0.1667, 0.2643], ["H", 0.8333, 0.5, 0.2643], ["H", 0.0, 0.8333, 0.2643], ["H", 1.0, 0.3333, 0.2643], ["O", 0.8655, 0.5625, 0.6984], ["O", 0.4073, 0.0885, 0.9017], ["Ta", 0.8201, 0.8566, 0.7293], ["O", 0.7153, 0.2355, 0.7122], ["Ta", 0.3583, 0.3489, 0.6862], ["O", 0.4594, 0.5781, 0.8715], ["Ta", 0.833, 0.0742, 0.8281], ["O", 0.8526, 0.1543, 0.9587], ["O", 0.0313, 0.0245, 0.9615], ["Si", 0.5264, 0.7514, 0.9404], ["Ta", 0.2931, 0.4316, 0.8845], ["Ta", 0.8017, 0.1458, 0.6949], ["O", 0.2131, 0.2737, 0.8588], ["O", 0.9521, 0.8531, 0.7014], ["O", 0.1541, 0.4831, 0.8877], ["O", 0.7493, 0.43, 0.7516], ["O", 0.0313, 0.6823, 0.8006], ["Si", 0.0762, 0.2057, 0.7332], ["O", 0.1911, 0.7841, 0.7116], ["O", 0.1863, 0.9941, 0.855], ["O", 0.8662, 0.5047, 0.869], ["O", 0.6099, 0.669, 0.9258], ["O", 0.2351, 0.7644, 0.8466], ["O", 0.46, 0.9819, 0.9622], ["Ta", 0.5133, 0.1307, 0.938], ["O", 0.5007, 0.7926, 0.9074], ["O", 0.8007, 0.6779, 0.6516], ["O", 0.7506, 0.6866, 0.8732], ["O", 0.8121, 0.1649, 0.6552], ["O", 0.5162, 0.5167, 0.658], ["O", 0.3208, 0.3388, 0.914], ["O", 0.4511, 0.0117, 0.8493], ["O", 0.454, 0.8375, 0.7987], ["O", 0.5577, 0.1544, 0.7695], ["Si", 0.6637, 0.5676, 0.9416], ["O", 0.5417, 0.6088, 0.8019], ["O", 0.0089, 0.5725, 0.751], ["Si", 0.0643, 0.9118, 0.6738], ["O", 0.4516, 0.8271, 0.7018], ["O", 0.451, 0.0913, 0.7178], ["O", 0.6584, 0.8123, 0.7563], ["O", 0.7503, 0.9652, 0.7059], ["O", 0.9339, 0.0086, 0.8536], ["O", 0.0415, 0.5018, 0.6538], ["Ta", 0.0844, 0.7149, 0.9337], ["O", 0.8566, 0.733, 0.7562], ["O", 0.4496, 0.9917, 0.6568], ["Ta", 0.9668, 0.4033, 0.8702], ["O", 0.1203, 0.3188, 0.7596], ["O", 0.224, 0.5827, 0.7902], ["O", 0.019, 0.0037, 0.6542], ["O", 0.907, 0.3259, 0.9085], ["O", 0.1498, 0.0232, 0.9081], ["O", 0.2146, 0.2382, 0.714], ["O", 0.2295, 0.7923, 0.9055], ["O", 0.1469, 0.8487, 0.9616], ["O", 0.768, 0.9506, 0.8995], ["Ta", 0.7017, 0.537, 0.6775], ["O", 0.0874, 0.798, 0.6544], ["O", 0.3101, 0.3765, 0.8068], ["Ta", 0.5039, 0.4099, 0.7998], ["O", 0.5353, 0.4712, 0.9623], ["O", 0.3031, 0.9414, 0.7964], ["Ta", 0.6028, 0.7962, 0.7965], ["O", 0.6355, 0.2858, 0.9598], ["Ta", 0.1515, 0.3898, 0.7993], ["Ta", 0.866, 0.5928, 0.7759], ["O", 0.069, 0.4356, 0.8332], ["Si", 0.1761, 0.5032, 0.6682], ["Ta", 0.1777, 0.1646, 0.9406], ["O", 0.3796, 0.5242, 0.7004], ["O", 0.3423, 0.2385, 0.6543], ["Ta", 0.5874, 0.2704, 0.7376], ["O", 0.6686, 0.6943, 0.7036], ["O", 0.1767, 0.3101, 0.9612], ["Ta", 0.51, 0.71, 0.6857], ["O", 0.8583, 0.2135, 0.8587], ["O", 0.322, 0.644, 0.6567], ["O", 0.0379, 0.5573, 0.9562], ["O", 0.7122, 0.5133, 0.8021], ["O", 0.1921, 0.3692, 0.6581], ["O", 0.6823, 0.3912, 0.6544], ["O", 0.0326, 0.1661, 0.9072], ["Ta", 0.0439, 0.6055, 0.7123], ["O", 0.9809, 0.2375, 0.7098], ["O", 0.3366, 0.1572, 0.9581], ["Ta", 0.3576, 0.945, 0.6931], ["Ta", 0.2291, 0.7498, 0.8072], ["O", 0.6929, 0.494, 0.913], ["Ta", 0.4947, 0.0712, 0.809], ["Ta", 0.098, 0.0896, 0.8747], ["O", 0.6341, 0.8462, 0.8443], ["Ta", 0.8334, 0.1346, 0.9192], ["O", 0.6768, 0.0913, 0.8135], ["O", 0.4851, 0.3536, 0.7623], ["O", 0.6502, 0.1106, 0.9169], ["O", 0.5296, 0.3712, 0.7045], ["O", 0.8111, 0.6541, 0.9592], ["O", 0.797, 0.9256, 0.8016], ["Si", 0.8096, 0.5939, 0.8888], ["O", 0.2234, 0.0045, 0.6864], ["O", 0.4893, 0.2444, 0.8171], ["O", 0.1396, 0.5105, 0.7026], ["O", 0.6105, 0.8087, 0.6532], ["Ta", 0.6372, 0.7764, 0.8818], ["O", 0.6484, 0.866, 0.9611], ["O", 0.9849, 0.2046, 0.8073], ["Ta", 0.2986, 0.9404, 0.8757], ["O", 0.9707, 0.0412, 0.7419], ["O", 0.949, 0.7032, 0.907], ["O", 0.3831, 0.6618, 0.9585]]}, "structure_after_r2scan": {"lattice_angstrom": [[9.567, 5.524, 0.0], [-9.567, 5.524, 0.0], [0.0, 0.0, 45.585]], "sites_fractional": [["Ga", 0.0032, 0.5024, 0.6157], ["Ga", 0.1561, 0.8306, 0.6159], ["Ga", 0.9989, 0.9997, 0.6151], ["Ga", 0.1677, 0.3329, 0.6158], ["Ga", 0.3347, 0.6688, 0.6151], ["Ga", 0.3326, 0.1735, 0.616], ["Ga", 0.5019, 0.5016, 0.6162], ["Ga", 0.6617, 0.8311, 0.6147], ["Ga", 0.4911, 0.9995, 0.6169], ["Ga", 0.6675, 0.338, 0.6151], ["Ga", 0.8326, 0.67, 0.6124], ["Ga", 0.8296, 0.1657, 0.6148], ["N", 0.1686, 0.6701, 0.6017], ["N", 0.3256, 0.0017, 0.6028], ["N", 0.1647, 0.1687, 0.6013], ["N", 0.3343, 0.5009, 0.6018], ["N", 0.4963, 0.8371, 0.6014], ["N", 0.5012, 0.3363, 0.601], ["N", 0.6625, 0.6666, 0.6001], ["N", 0.8302, 0.9988, 0.602], ["N", 0.6611, 0.1663, 0.6026], ["N", 0.8379, 0.5024, 0.6013], ["N", 0.9965, 0.8351, 0.5994], ["N", 0.9994, 0.3322, 0.602], ["Ga", 0.1671, 0.6675, 0.5588], ["Ga", 0.332, 0.0003, 0.5594], ["Ga", 0.1666, 0.1671, 0.5586], ["Ga", 0.3339, 0.5, 0.5588], ["Ga", 0.4992, 0.834, 0.5586], ["Ga", 0.5001, 0.334, 0.5586], ["Ga", 0.6654, 0.6663, 0.558], ["Ga", 0.8331, 0.9994, 0.5588], ["Ga", 0.6652, 0.1663, 0.5591], ["Ga", 0.8343, 0.5002, 0.5584], ["Ga", 0.0, 0.8339, 0.5577], ["Ga", 0.0004, 0.3333, 0.5589], ["N", 0.0, 0.5, 0.5445], ["N", 0.1667, 0.8333, 0.5445], ["N", 0.0, 0.0, 0.5445], ["N", 0.1667, 0.3333, 0.5445], ["N", 0.3333, 0.6667, 0.5445], ["N", 0.3333, 0.1667, 0.5445], ["N", 0.5, 0.5, 0.5445], ["N", 0.6667, 0.8333, 0.5445], ["N", 0.5, 0.0, 0.5445], ["N", 0.6667, 0.3333, 0.5445], ["N", 0.8333, 0.6667, 0.5445], ["N", 0.8333, 0.1667, 0.5445], ["Ga", 0.0, 0.5, 0.5016], ["Ga", 0.1667, 0.8333, 0.5016], ["Ga", 0.0, 0.0, 0.5016], ["Ga", 0.1667, 0.3333, 0.5016], ["Ga", 0.3333, 0.6667, 0.5016], ["Ga", 0.3333, 0.1667, 0.5016], ["Ga", 0.5, 0.5, 0.5016], ["Ga", 0.6667, 0.8333, 0.5016], ["Ga", 0.5, 0.0, 0.5016], ["Ga", 0.6667, 0.3333, 0.5016], ["Ga", 0.8333, 0.6667, 0.5016], ["Ga", 0.8333, 0.1667, 0.5016], ["N", 0.1667, 0.6667, 0.4875], ["N", 0.3333, 1.0, 0.4875], ["N", 0.1667, 0.1667, 0.4875], ["N", 0.3333, 0.5, 0.4875], ["N", 0.5, 0.8333, 0.4875], ["N", 0.5, 0.3333, 0.4875], ["N", 0.6667, 0.6667, 0.4875], ["N", 0.8333, 1.0, 0.4875], ["N", 0.6667, 0.1667, 0.4875], ["N", 0.8333, 0.5, 0.4875], ["N", 0.0, 0.8333, 0.4875], ["N", 1.0, 0.3333, 0.4875], ["Ga", 0.1667, 0.6667, 0.4446], ["Ga", 0.3333, 1.0, 0.4446], ["Ga", 0.1667, 0.1667, 0.4446], ["Ga", 0.3333, 0.5, 0.4446], ["Ga", 0.5, 0.8333, 0.4446], ["Ga", 0.5, 0.3333, 0.4446], ["Ga", 0.6667, 0.6667, 0.4446], ["Ga", 0.8333, 1.0, 0.4446], ["Ga", 0.6667, 0.1667, 0.4446], ["Ga", 0.8333, 0.5, 0.4446], ["Ga", 0.0, 0.8333, 0.4446], ["Ga", 1.0, 0.3333, 0.4446], ["N", 0.0, 0.5, 0.4305], ["N", 0.1667, 0.8333, 0.4305], ["N", 0.0, 0.0, 0.4305], ["N", 0.1667, 0.3333, 0.4305], ["N", 0.3333, 0.6667, 0.4305], ["N", 0.3333, 0.1667, 0.4305], ["N", 0.5, 0.5, 0.4305], ["N", 0.6667, 0.8333, 0.4305], ["N", 0.5, 0.0, 0.4305], ["N", 0.6667, 0.3333, 0.4305], ["N", 0.8333, 0.6667, 0.4305], ["N", 0.8333, 0.1667, 0.4305], ["Ga", 0.0, 0.5, 0.3876], ["Ga", 0.1667, 0.8333, 0.3876], ["Ga", 0.0, 0.0, 0.3876], ["Ga", 0.1667, 0.3333, 0.3876], ["Ga", 0.3333, 0.6667, 0.3876], ["Ga", 0.3333, 0.1667, 0.3876], ["Ga", 0.5, 0.5, 0.3876], ["Ga", 0.6667, 0.8333, 0.3876], ["Ga", 0.5, 0.0, 0.3876], ["Ga", 0.6667, 0.3333, 0.3876], ["Ga", 0.8333, 0.6667, 0.3876], ["Ga", 0.8333, 0.1667, 0.3876], ["N", 0.1667, 0.6667, 0.3736], ["N", 0.3333, 1.0, 0.3736], ["N", 0.1667, 0.1667, 0.3736], ["N", 0.3333, 0.5, 0.3736], ["N", 0.5, 0.8333, 0.3736], ["N", 0.5, 0.3333, 0.3736], ["N", 0.6667, 0.6667, 0.3736], ["N", 0.8333, 1.0, 0.3736], ["N", 0.6667, 0.1667, 0.3736], ["N", 0.8333, 0.5, 0.3736], ["N", 0.0, 0.8333, 0.3736], ["N", 1.0, 0.3333, 0.3736], ["H", 0.3333, 1.0, 0.3512], ["H", 0.1667, 0.1667, 0.3512], ["H", 0.3333, 0.5, 0.3512], ["H", 0.5, 0.8333, 0.3512], ["H", 0.6667, 0.6667, 0.3512], ["H", 0.6667, 0.1667, 0.3512], ["H", 0.8333, 0.5, 0.3512], ["H", 0.0, 0.8333, 0.3512], ["H", 1.0, 0.3333, 0.3512], ["Ga", 0.0067, 0.505, 0.9973], ["Ga", 0.1681, 0.8347, 0.0017], ["Ga", 0.0027, 0.9992, 0.0014], ["Ga", 0.169, 0.3315, 0.0007], ["Ga", 0.3432, 0.6655, 0.9981], ["Ga", 0.3368, 0.1658, 0.0005], ["Ga", 0.5033, 0.4957, 0.0006], ["Ga", 0.6681, 0.837, 0.0003], ["Ga", 0.4991, 0.9952, 0.0024], ["Ga", 0.6657, 0.3288, 0.9996], ["Ga", 0.8311, 0.6654, 0.9996], ["Ga", 0.8375, 0.1646, 0.9991], ["N", 0.1744, 0.6676, 0.0127], ["N", 0.3337, 0.9996, 0.0151], ["N", 0.1707, 0.1656, 0.0153], ["N", 0.3367, 0.498, 0.0137], ["N", 0.5003, 0.8313, 0.0152], ["N", 0.502, 0.329, 0.0151], ["N", 0.6669, 0.6685, 0.0141], ["N", 0.8365, 0.0002, 0.0143], ["N", 0.6702, 0.1634, 0.0137], ["N", 0.8356, 0.4977, 0.0123], ["N", 0.9981, 0.8295, 0.0145], ["N", 0.0019, 0.3363, 0.0125], ["Ga", 0.1682, 0.6663, 0.0561], ["Ga", 0.3332, 0.0005, 0.0575], ["Ga", 0.1677, 0.1668, 0.0573], ["Ga", 0.3341, 0.5001, 0.0565], ["Ga", 0.4996, 0.8324, 0.0573], ["Ga", 0.5, 0.3325, 0.0572], ["Ga", 0.6668, 0.6672, 0.0567], ["Ga", 0.8335, 0.0, 0.0569], ["Ga", 0.6676, 0.1666, 0.0567], ["Ga", 0.8339, 0.4996, 0.0559], ["Ga", 0.9991, 0.8327, 0.0571], ["Ga", 0.0001, 0.3341, 0.0561], ["N", 0.0, 0.5, 0.071], ["N", 0.1667, 0.8333, 0.071], ["N", 0.0, 0.0, 0.071], ["N", 0.1667, 0.3333, 0.071], ["N", 0.3333, 0.6667, 0.071], ["N", 0.3333, 0.1667, 0.071], ["N", 0.5, 0.5, 0.071], ["N", 0.6667, 0.8333, 0.071], ["N", 0.5, 0.0, 0.071], ["N", 0.6667, 0.3333, 0.071], ["N", 0.8333, 0.6667, 0.071], ["N", 0.8333, 0.1667, 0.071], ["Ga", 0.0, 0.5, 0.1139], ["Ga", 0.1667, 0.8333, 0.1139], ["Ga", 0.0, 0.0, 0.1139], ["Ga", 0.1667, 0.3333, 0.1139], ["Ga", 0.3333, 0.6667, 0.1139], ["Ga", 0.3333, 0.1667, 0.1139], ["Ga", 0.5, 0.5, 0.1139], ["Ga", 0.6667, 0.8333, 0.1139], ["Ga", 0.5, 0.0, 0.1139], ["Ga", 0.6667, 0.3333, 0.1139], ["Ga", 0.8333, 0.6667, 0.1139], ["Ga", 0.8333, 0.1667, 0.1139], ["N", 0.1667, 0.6667, 0.128], ["N", 0.3333, 1.0, 0.128], ["N", 0.1667, 0.1667, 0.128], ["N", 0.3333, 0.5, 0.128], ["N", 0.5, 0.8333, 0.128], ["N", 0.5, 0.3333, 0.128], ["N", 0.6667, 0.6667, 0.128], ["N", 0.8333, 1.0, 0.128], ["N", 0.6667, 0.1667, 0.128], ["N", 0.8333, 0.5, 0.128], ["N", 0.0, 0.8333, 0.128], ["N", 1.0, 0.3333, 0.128], ["Ga", 0.1667, 0.6667, 0.1709], ["Ga", 0.3333, 1.0, 0.1709], ["Ga", 0.1667, 0.1667, 0.1709], ["Ga", 0.3333, 0.5, 0.1709], ["Ga", 0.5, 0.8333, 0.1709], ["Ga", 0.5, 0.3333, 0.1709], ["Ga", 0.6667, 0.6667, 0.1709], ["Ga", 0.8333, 1.0, 0.1709], ["Ga", 0.6667, 0.1667, 0.1709], ["Ga", 0.8333, 0.5, 0.1709], ["Ga", 0.0, 0.8333, 0.1709], ["Ga", 1.0, 0.3333, 0.1709], ["N", 0.0, 0.5, 0.185], ["N", 0.1667, 0.8333, 0.185], ["N", 0.0, 0.0, 0.185], ["N", 0.1667, 0.3333, 0.185], ["N", 0.3333, 0.6667, 0.185], ["N", 0.3333, 0.1667, 0.185], ["N", 0.5, 0.5, 0.185], ["N", 0.6667, 0.8333, 0.185], ["N", 0.5, 0.0, 0.185], ["N", 0.6667, 0.3333, 0.185], ["N", 0.8333, 0.6667, 0.185], ["N", 0.8333, 0.1667, 0.185], ["Ga", 0.0, 0.5, 0.2279], ["Ga", 0.1667, 0.8333, 0.2279], ["Ga", 0.0, 0.0, 0.2279], ["Ga", 0.1667, 0.3333, 0.2279], ["Ga", 0.3333, 0.6667, 0.2279], ["Ga", 0.3333, 0.1667, 0.2279], ["Ga", 0.5, 0.5, 0.2279], ["Ga", 0.6667, 0.8333, 0.2279], ["Ga", 0.5, 0.0, 0.2279], ["Ga", 0.6667, 0.3333, 0.2279], ["Ga", 0.8333, 0.6667, 0.2279], ["Ga", 0.8333, 0.1667, 0.2279], ["N", 0.1667, 0.6667, 0.2419], ["N", 0.3333, 1.0, 0.2419], ["N", 0.1667, 0.1667, 0.2419], ["N", 0.3333, 0.5, 0.2419], ["N", 0.5, 0.8333, 0.2419], ["N", 0.5, 0.3333, 0.2419], ["N", 0.6667, 0.6667, 0.2419], ["N", 0.8333, 1.0, 0.2419], ["N", 0.6667, 0.1667, 0.2419], ["N", 0.8333, 0.5, 0.2419], ["N", 0.0, 0.8333, 0.2419], ["N", 1.0, 0.3333, 0.2419], ["H", 0.3333, 1.0, 0.2643], ["H", 0.1667, 0.1667, 0.2643], ["H", 0.3333, 0.5, 0.2643], ["H", 0.5, 0.8333, 0.2643], ["H", 0.6667, 0.6667, 0.2643], ["H", 0.6667, 0.1667, 0.2643], ["H", 0.8333, 0.5, 0.2643], ["H", 0.0, 0.8333, 0.2643], ["H", 1.0, 0.3333, 0.2643], ["O", 0.8599, 0.5482, 0.6985], ["O", 0.4093, 0.0787, 0.9013], ["Ta", 0.8208, 0.8451, 0.7293], ["O", 0.7135, 0.2191, 0.7125], ["Ta", 0.3595, 0.3409, 0.6863], ["O", 0.4641, 0.5744, 0.8719], ["Ta", 0.8394, 0.0614, 0.8282], ["O", 0.8573, 0.1536, 0.9588], ["O", 0.0338, 0.0221, 0.962], ["Si", 0.5294, 0.7488, 0.9404], ["Ta", 0.2969, 0.4269, 0.8841], ["Ta", 0.8006, 0.1324, 0.6946], ["O", 0.2225, 0.2662, 0.859], ["O", 0.9513, 0.8411, 0.7011], ["O", 0.1542, 0.4737, 0.8868], ["O", 0.7525, 0.417, 0.7514], ["O", 0.034, 0.6691, 0.7999], ["Si", 0.0756, 0.1948, 0.7327], ["O", 0.1895, 0.7714, 0.7097], ["O", 0.1918, 0.9818, 0.8565], ["O", 0.8656, 0.4963, 0.869], ["O", 0.614, 0.6672, 0.9259], ["O", 0.2403, 0.7524, 0.846], ["O", 0.464, 0.9819, 0.9622], ["Ta", 0.5168, 0.1292, 0.9378], ["O", 0.5043, 0.7894, 0.9072], ["O", 0.8026, 0.6698, 0.6518], ["O", 0.755, 0.6813, 0.8737], ["O", 0.814, 0.1575, 0.6551], ["O", 0.5154, 0.509, 0.6579], ["O", 0.3239, 0.3393, 0.9146], ["O", 0.4611, 0.0023, 0.8488], ["O", 0.4606, 0.8318, 0.7993], ["O", 0.5621, 0.1425, 0.7689], ["Si", 0.6675, 0.5659, 0.9417], ["O", 0.5489, 0.6005, 0.8024], ["O", 0.0122, 0.5646, 0.7493], ["Si", 0.0641, 0.905, 0.6739], ["O", 0.4526, 0.8201, 0.7022], ["O", 0.4478, 0.0815, 0.7179], ["O", 0.662, 0.8035, 0.7564], ["O", 0.7489, 0.9518, 0.706], ["O", 0.9395, 0.9985, 0.8544], ["O", 0.0457, 0.5019, 0.6552], ["Ta", 0.0897, 0.7081, 0.9337], ["O", 0.8578, 0.7222, 0.7559], ["O", 0.4488, 0.9842, 0.6567], ["Ta", 0.9676, 0.3945, 0.8693], ["O", 0.1195, 0.3053, 0.7595], ["O", 0.2327, 0.5727, 0.7901], ["O", 0.0179, 0.9974, 0.6545], ["O", 0.9103, 0.3219, 0.908], ["O", 0.1538, 0.0227, 0.9093], ["O", 0.2152, 0.2296, 0.7139], ["O", 0.2363, 0.7844, 0.9056], ["O", 0.1493, 0.8429, 0.9614], ["O", 0.7712, 0.9457, 0.8999], ["Ta", 0.7008, 0.5285, 0.6774], ["O", 0.091, 0.7951, 0.6541], ["O", 0.3161, 0.3662, 0.8065], ["Ta", 0.5097, 0.3967, 0.8002], ["O", 0.5393, 0.472, 0.9627], ["O", 0.3065, 0.9281, 0.7958], ["Ta", 0.6088, 0.7865, 0.7969], ["O", 0.6368, 0.2834, 0.96], ["Ta", 0.1573, 0.3784, 0.799], ["Ta", 0.8698, 0.5821, 0.7751], ["O", 0.0718, 0.4248, 0.8323], ["Si", 0.1803, 0.4971, 0.6687], ["Ta", 0.1784, 0.1629, 0.941], ["O", 0.3815, 0.5172, 0.7002], ["O", 0.3428, 0.2293, 0.6544], ["Ta", 0.5886, 0.2591, 0.7375], ["O", 0.6685, 0.6829, 0.7038], ["O", 0.1775, 0.3089, 0.9615], ["Ta", 0.5121, 0.7044, 0.686], ["O", 0.8601, 0.2038, 0.8583], ["O", 0.3249, 0.6386, 0.657], ["O", 0.041, 0.5517, 0.9566], ["O", 0.7169, 0.5012, 0.8016], ["O", 0.1929, 0.3625, 0.6578], ["O", 0.6799, 0.3814, 0.6544], ["O", 0.0365, 0.1629, 0.9069], ["Ta", 0.0427, 0.5924, 0.7103], ["O", 0.9785, 0.2262, 0.71], ["O", 0.3383, 0.1564, 0.9583], ["Ta", 0.3551, 0.937, 0.6927], ["Ta", 0.2314, 0.7367, 0.8066], ["O", 0.6969, 0.4905, 0.9135], ["Ta", 0.5004, 0.054, 0.8081], ["Ta", 0.1056, 0.0832, 0.8749], ["O", 0.6402, 0.8405, 0.8443], ["Ta", 0.8384, 0.1317, 0.9193], ["O", 0.6843, 0.0777, 0.8121], ["O", 0.4889, 0.3405, 0.7626], ["O", 0.655, 0.1088, 0.9175], ["O", 0.5296, 0.3626, 0.7046], ["O", 0.8144, 0.6535, 0.9594], ["O", 0.804, 0.9119, 0.802], ["Si", 0.8139, 0.5878, 0.8891], ["O", 0.2215, 0.9977, 0.6873], ["O", 0.4948, 0.2309, 0.8164], ["O", 0.1426, 0.4982, 0.7031], ["O", 0.6128, 0.8029, 0.6535], ["Ta", 0.642, 0.7717, 0.882], ["O", 0.6516, 0.8633, 0.961], ["O", 0.9943, 0.1917, 0.8082], ["Ta", 0.3083, 0.9292, 0.8753], ["O", 0.9723, 0.03, 0.7416], ["O", 0.9547, 0.6963, 0.9069], ["O", 0.3864, 0.6619, 0.9587]]}, "definitions": "The barrier for holes is the channel's valence edge less the insulator's, and that for electrons is the insulator's conduction edge less the channel's. By our own rule, the glass's valence edge passes over one filled level for every 20 anions, which in oxides usually puts it 0.2 to 0.7 eV under the highest, and with nitrogen can put it further. Its conduction edge passes over up to as many empty levels that are spread over fewer than ten atoms.", "run_times": ["r²SCAN and HSE06 on the channel's crystal (4 atoms): 11 s on 16 vCPUs (Intel Xeon).", "melt, quench and vibrations of the glass with PET-MAD, 6 runs (102 atoms): 1,055 to 2,287 s each on 4 vCPUs (AMD EPYC, Intel Xeon).", "r²SCAN relaxation of the glass in the DFT code, 6 runs (102 atoms): 179 to 364 s each on 16 vCPUs (AMD EPYC, Intel Xeon).", "levels of the glass in the DFT code, once with HSE06 and twice with dielectric-dependent PBE0, 6 runs (102 atoms): 189 to 661 s each on 16 vCPUs (AMD EPYC, Intel Xeon).", "melt and quench of the insulator on the channel with PET-MAD, 10 runs (279 atoms): 1,370 to 1,750 s each on 16 vCPUs (AMD EPYC).", "r²SCAN relaxation of the stack in the DFT code, 10 runs (369 atoms): 388 to 799 s each on 16 vCPUs (AMD EPYC, Intel Xeon)."]}